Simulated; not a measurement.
{"formula": "Tl2CeUO6", "space_group": "Fm-3m", "property": "spin–orbit splittings at the band edges", "method": {"name": "r²SCAN with spin–orbit coupling", "program": "dft", "known_error": "In our tests on 11 semiconductors with no atom heavier than tellurium, r²SCAN's split-off energies were typically 5% under the measured ones (in Carrier and Wei, arXiv:cond-mat/0403409), while its gaps are usually too narrow, and its spin splittings have had only one test against measurement (Sakano et al., arXiv:1205.3005)."}, "notes": ["The bands, and so the gap, were made self-consistent with spin–orbit coupling, with no atom moved.", "The crystal has an inversion, which with time reversal keeps every level twofold, so no band's spins are split.", "The remaining notes are on the crystal's structure and ground state.", "Where empty 5f levels set the gap, that in r²SCAN can be far narrower than a hybrid functional's, and we haven't tested it against measurement.", "With spin–orbit coupling a gap in r²SCAN is usually too narrow, so it needn't be nearer the real one than the gap without."], "values": {"r²SCAN_gap_without_the_coupling_eV": 1.56, "r²SCAN_gap_with_the_coupling_eV": 1.39, "valence_top_at": "X", "conduction_bottom_at": "X", "valence_spin_splitting_meV": 0, "valence_spin_splitting_coefficient_α_eV_Å": 0, "conduction_spin_splitting_meV": 0, "conduction_spin_splitting_coefficient_α_eV_Å": 0}, "structure": {"cell": {"a": 8.7}, "sites": [["Tl", "8c", 0.25, 0.25, 0.25], ["Ce", "4a", 0, 0, 0], ["U", "4b", 0.5, 0.5, 0.5], ["O", "24e", 0.2599, 0, 0]], "relaxed_in": "r²SCAN", "starting_structure": "a calculated one from the Alexandria database"}, "ground_state": {"method": "r²SCAN", "program": "dft", "energy_above_hull_meV_per_atom": 53, "magnetic_order": "none"}, "notes_on_the_results": {"notes": ["Without the coupling, neither edge is a threefold level that lies clear of the other bands, so no split-off energy is given."]}, "run_times": {"this_property": ["r²SCAN+SOC single point with band energies (10 atoms, 4×4×4 k-mesh, with a search for the band edges over many further k-points): 8 s on 16 vCPUs (Intel Xeon)."]}}